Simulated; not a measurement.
{"formula": "GaO", "space_group": "Immm", "property": "elastic stiffness", "method": {"name": "r²SCAN, from the stresses under strains of about 1% with the atoms relaxed, at 0 K", "program": "dft", "known_error": "In our tests of r²SCAN on semiconductors and insulators without moments, the bulk modulus was typically 6% from the measured one (167 crystals), and the shear modulus 4%, mostly too high (57)."}, "notes": ["The constants are the independent ones, in Voigt's notation, with x along a and y in the plane of a and b.", "The first three moduli are a polycrystal's, as Hill's means of Reuss's and Voigt's bounds, and they give the sound speeds and the Debye temperature. The hydrostatic bulk modulus is a single crystal's, in the limit of zero pressure. The minimum conductivity is Cahill's estimate of what vibrations alone would carry in the same solid fully disordered, at high temperature, and isn't the crystal's.", "An elastically stable crystal can still have unstable vibrations.", "The remaining notes are on the crystal's structure and ground state.", "The crystal lies 73 meV per atom above another structure of this formula, one from our own calculations in space group Pbca.", "The gap in r²SCAN is typically 20 to 30% too narrow, by our tests."], "caution": "Some of these results are doubtful; see the notes after them.", "values": {"bulk_modulus_GPa": 112, "shear_modulus_GPa": 55.5, "young_modulus_GPa": 143, "poisson_ratio": 0.29, "elastically_stable": true, "elastic_constants_GPa": {"C11": 147, "C12": 123, "C13": 41.4, "C22": 196, "C23": 81.8, "C33": 218, "C44": 54.9, "C55": 38.3, "C66": 128}, "density_g_per_cm3": 5.32, "hydrostatic_bulk_modulus_GPa": 108, "bulk_modulus_bounds_GPa": [108, 117], "shear_modulus_bounds_GPa": [45.6, 65.4], "universal_anisotropy_index": 2.3, "bulk_over_shear_modulus": 2.02, "young_moduli_along_x_y_z_GPa": [70.0, 82.8, 183], "linear_compressibilities_along_x_y_z_per_TPa": [5.79, 0.04, 3.47], "longitudinal_sound_speed_km_per_s": 5.92, "transverse_sound_speed_km_per_s": 3.23, "mean_sound_speed_km_per_s": 3.6, "debye_temperature_K": 452, "minimum_lattice_thermal_conductivity_W_per_m_K": 1.2}, "structure": {"cell": {"a": 3.29, "b": 3.954, "c": 8.229}, "sites": [["Ga", "4i", 0, 0, 0.1472], ["O", "4j", 0.5, 0, 0.2734]], "relaxed_in": "r²SCAN", "starting_structure": "a calculated one from the Alexandria database"}, "ground_state": {"method": "r²SCAN", "program": "dft", "energy_above_hull_meV_per_atom": 73, "magnetic_order": "none"}, "notes_on_the_results": {"notes": ["The crystal is so anisotropic that its polycrystal's shear modulus, and what follows from that, is only a rough guide."]}, "run_times": {"this_property": ["r²SCAN relaxation in a fixed cell for the elastic constants, 6 runs (4 atoms, 320 k-points): from 11 s to 12 s (both of those: 4 steps) on 4 vCPUs (AMD EPYC), summing to 69 s."]}}